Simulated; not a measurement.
{"material": "amorphous Ta₀.₇Ti₀.₃O₂.₃₅ on 4H-SiC", "family": "amorphous insulators on GaN and silicon carbide", "design": {"channel": "4H-SiC", "host": "Ta", "guest": "Ti", "share": 0.3, "nitrogen": 0}, "what": "one cell of amorphous Ta₀.₇Ti₀.₃O₂.₃₅", "formula": "Ta20Ti9O68", "method": "Quenched from the melt with the learned potential PET-MAD, which also gave the vibrations, and relaxed with its cell in r²SCAN (our DFT code). The gap with vibrations is from one snapshot, so its difference from the gap at rest is noisy. A gap is at Γ. It passes over one filled level for every 20 anions, and up to as many empty ones that are spread over fewer than ten atoms. The optical permittivity is from r²SCAN in VASP.", "check_against_measurements": {"summary": "Barriers for holes were compared with 18 photoemission values from three groups, mostly of simple oxides on GaN. A change of insulator within one group's values was 0.63 eV off, against 1.03 eV for predicting no change, but among the metal oxides alone it was hardly better than predicting no change. Barriers for electrons failed the same check (1.6 eV off, no better than no change), and oxynitrides, the interface's own dipole and the other properties are unchecked.", "properties": {"barrier for holes": {"bar": "missed, with an error in a change of 0.63 eV, where 0.5 was allowed and predicting no change gives 1.03", "least_change_taken_as_resolved": "0.65 eV"}}, "failed": {"barrier for electrons": "an error in a change of 1.63 eV, against a bar of 0.50 and 1.60 for predicting no change"}}, "known_limit": "Against 12 measured cases on GaN and SiC, ten of this method's conduction edges were within about 0.8 eV, as often high as low. MgO's was about 3 eV too low, and that of an oxide of Al and Ti 1.5 eV too high. So a change in the barrier for electrons between insulators was no better than predicting none.", "caveats": ["By our own rule, a cell is partly crystallised if its cations' strongest Bragg peak is over half a perfect crystal's. Glassy ones have 0.15 to 0.4 of it, and some lie between.", "The hybrid's gaps of these glasses can miss those of real films by about 2 eV either way. Silica's is 9.9 eV against a measured 8.9 (Afanas'ev and Stesmans, 2000), and MgO's barriers on GaN are 2.3 eV for holes and 0.1 for electrons, against a measured 1.2 and 2.8 (Supardan and colleagues, 2019)."], "quench_ps": 13.8, "partly_crystallised": false, "density_g_cm3": 5.864, "optical_permittivity_zz": 3.98, "gap_ev": {"r2scan": 3.799, "hse06": 4.95, "dielectric_dependent_pbe0": 5.733, "dielectric_dependent_pbe0_with_vibrations": 5.44}, "cations": {"Ta": {"anions_around": 5.6, "median_bond_angstrom": 1.969}, "Ti": {"anions_around": 4.889, "median_bond_angstrom": 1.863}}, "largest_force_left_ev_angstrom": 0.05, "structure_from_learned_potential": {"lattice_angstrom": [[11.375, 0.0, 0.0], [0.0, 11.375, 0.0], [0.0, 0.0, 11.375]], "sites_fractional": [["Ta", 0.0815, 0.6468, 0.0454], ["O", 0.8937, 0.1581, 0.5208], ["O", 0.3322, 0.5097, 0.3123], ["O", 0.3749, 0.0448, 0.9236], ["Ta", 0.2767, 0.421, 0.9474], ["Ti", 0.998, 0.3841, 0.2425], ["Ti", 0.392, 0.5882, 0.6944], ["Ta", 0.9993, 0.6351, 0.3453], ["O", 0.2611, 0.9438, 0.3938], ["O", 0.3752, 0.7608, 0.701], ["O", 0.9097, 0.942, 0.6403], ["Ta", 0.2732, 0.643, 0.4109], ["O", 0.9028, 0.3299, 0.8657], ["O", 0.3398, 0.0334, 0.5952], ["O", 0.5957, 0.9598, 0.9477], ["Ti", 0.3894, 0.6756, 0.095], ["Ta", 0.7344, 0.4526, 0.4028], ["O", 0.7572, 0.7826, 0.0994], ["Ta", 0.1382, 0.9154, 0.2681], ["O", 0.9527, 0.6899, 0.5085], ["O", 0.9101, 0.5929, 0.9689], ["O", 0.6963, 0.8565, 0.3081], ["O", 0.1312, 0.1415, 0.4765], ["O", 0.1551, 0.9184, 0.6626], ["O", 0.3249, 0.2504, 0.3968], ["Ta", 0.0555, 0.2988, 0.76], ["O", 0.4916, 0.9361, 0.1769], ["O", 0.3419, 0.5681, 0.5454], ["Ti", 0.9096, 0.7252, 0.8542], ["Ta", 0.8219, 0.4575, 0.01], ["Ta", 0.7474, 0.2686, 0.8507], ["O", 0.8228, 0.6084, 0.7623], ["O", 0.7274, 0.2746, 0.0385], ["O", 0.8072, 0.4985, 0.5518], ["Ta", 0.671, 0.0015, 0.3889], ["Ta", 0.0328, 0.8446, 0.5829], ["O", 0.034, 0.9248, 0.4323], ["Ta", 0.5673, 0.3312, 0.6493], ["O", 0.7092, 0.0338, 0.5449], ["O", 0.7374, 0.2788, 0.6821], ["Ta", 0.9206, 0.5744, 0.6409], ["O", 0.1443, 0.3123, 0.8928], ["O", 0.945, 0.2493, 0.3115], ["O", 0.4888, 0.3323, 0.2282], ["O", 0.5734, 0.2303, 0.8074], ["O", 0.0016, 0.7225, 0.714], ["Ti", 0.6885, 0.6727, 0.202], ["O", 0.1492, 0.3547, 0.2678], ["O", 0.7396, 0.5364, 0.1246], ["O", 0.7776, 0.0955, 0.8355], ["O", 0.2907, 0.3453, 0.0967], ["O", 0.6207, 0.3668, 0.4941], ["Ti", 0.7512, 0.9691, 0.9387], ["O", 0.1381, 0.5259, 0.9582], ["Ti", 0.8426, 0.0872, 0.6494], ["Ta", 0.6234, 0.2518, 0.1751], ["O", 0.645, 0.1258, 0.2779], ["O", 0.3658, 0.7241, 0.2701], ["O", 0.8166, 0.001, 0.0813], ["O", 0.0829, 0.0685, 0.2523], ["O", 0.0329, 0.5661, 0.1894], ["O", 0.52, 0.1799, 0.0567], ["O", 0.4327, 0.2539, 0.6065], ["O", 0.5098, 0.9718, 0.4066], ["O", 0.0181, 0.4482, 0.6846], ["Ti", 0.4561, 0.1811, 0.9134], ["O", 0.7241, 0.3504, 0.272], ["Ta", 0.3973, 0.8868, 0.3082], ["Ta", 0.2789, 0.1814, 0.5456], ["O", 0.2229, 0.6985, 0.0981], ["Ta", 0.9885, 0.1128, 0.389], ["O", 0.5459, 0.6707, 0.1526], ["Ta", 0.306, 0.864, 0.5929], ["O", 0.3006, 0.517, 0.7925], ["O", 0.0354, 0.7709, 0.9446], ["O", 0.3721, 0.3073, 0.8743], ["Ti", 0.4539, 0.9385, 0.0194], ["O", 0.8733, 0.7242, 0.285], ["O", 0.9759, 0.16, 0.7292], ["O", 0.1321, 0.5532, 0.425], ["O", 0.7064, 0.4309, 0.8896], ["O", 0.8102, 0.8452, 0.8592], ["O", 0.007, 0.8625, 0.1696], ["O", 0.1863, 0.751, 0.5371], ["O", 0.9389, 0.3743, 0.0961], ["O", 0.8493, 0.0123, 0.3271], ["Ta", 0.8438, 0.8846, 0.2009], ["O", 0.2743, 0.9217, 0.1784], ["O", 0.4131, 0.7899, 0.9872], ["Ta", 0.3197, 0.3561, 0.2642], ["O", 0.5224, 0.4806, 0.6958], ["O", 0.9078, 0.482, 0.353], ["O", 0.134, 0.7419, 0.3204], ["O", 0.6693, 0.5882, 0.3528], ["O", 0.3799, 0.5401, 0.0158], ["O", 0.3899, 0.7855, 0.4663], ["O", 0.1928, 0.2644, 0.6609]]}, "structure_after_r2scan": {"lattice_angstrom": [[11.638, -0.058, -0.179], [-0.058, 11.39, 0.881], [-0.179, 0.881, 11.045]], "sites_fractional": [["Ta", 0.072, 0.6424, 0.0335], ["O", 0.8806, 0.082, 0.5631], ["O", 0.3254, 0.5146, 0.2916], ["O", 0.3783, 0.0806, 0.9128], ["Ta", 0.2741, 0.4347, 0.944], ["Ti", 0.9894, 0.3869, 0.2706], ["Ti", 0.4004, 0.5804, 0.6757], ["Ta", 0.9982, 0.641, 0.3502], ["O", 0.2605, 0.9404, 0.4017], ["O", 0.4105, 0.7427, 0.6758], ["O", 0.9627, 0.8778, 0.6857], ["Ta", 0.2746, 0.6374, 0.3925], ["O", 0.9285, 0.2569, 0.8863], ["O", 0.3479, 0.0182, 0.6047], ["O", 0.5859, 0.9562, 0.9091], ["Ti", 0.3696, 0.6862, 0.0774], ["Ta", 0.7332, 0.466, 0.402], ["O", 0.7616, 0.8189, 0.0667], ["Ta", 0.1233, 0.9389, 0.2767], ["O", 0.9646, 0.6622, 0.5183], ["O", 0.9097, 0.6066, 0.9528], ["O", 0.6854, 0.8515, 0.2742], ["O", 0.1268, 0.122, 0.518], ["O", 0.187, 0.8617, 0.6726], ["O", 0.3114, 0.2432, 0.4133], ["Ta", 0.0646, 0.2736, 0.7807], ["O", 0.466, 0.9278, 0.1343], ["O", 0.3568, 0.5489, 0.5263], ["Ti", 0.913, 0.7556, 0.823], ["Ta", 0.813, 0.4744, 0.0136], ["Ta", 0.7699, 0.2666, 0.8575], ["O", 0.8057, 0.6699, 0.7376], ["O", 0.7178, 0.3242, 0.0156], ["O", 0.7882, 0.5167, 0.5569], ["Ta", 0.6656, 0.9734, 0.3782], ["Ta", 0.0619, 0.7866, 0.5968], ["O", 0.034, 0.9113, 0.4508], ["Ta", 0.567, 0.3334, 0.6559], ["O", 0.6859, 0.926, 0.5335], ["O", 0.7354, 0.3098, 0.6896], ["Ta", 0.888, 0.5505, 0.6809], ["O", 0.1623, 0.3112, 0.9005], ["O", 0.9413, 0.2509, 0.3656], ["O", 0.4802, 0.3305, 0.2492], ["O", 0.5891, 0.2366, 0.8281], ["O", 0.0196, 0.6604, 0.7325], ["Ti", 0.6742, 0.7004, 0.1683], ["O", 0.1401, 0.3634, 0.2754], ["O", 0.7217, 0.5717, 0.0876], ["O", 0.7839, 0.1, 0.8233], ["O", 0.2867, 0.3344, 0.1065], ["O", 0.6131, 0.3772, 0.4904], ["Ti", 0.7356, 0.9597, 0.9411], ["O", 0.1336, 0.5219, 0.963], ["Ti", 0.8953, 0.0259, 0.7233], ["Ta", 0.6138, 0.271, 0.2007], ["O", 0.6519, 0.148, 0.3192], ["O", 0.3547, 0.7329, 0.2445], ["O", 0.7848, 0.0362, 0.0694], ["O", 0.0721, 0.0922, 0.2829], ["O", 0.0179, 0.5781, 0.1921], ["O", 0.5406, 0.1856, 0.0829], ["O", 0.4323, 0.2467, 0.6286], ["O", 0.4985, 0.974, 0.3618], ["O", 0.9983, 0.4144, 0.6962], ["Ti", 0.4687, 0.206, 0.9346], ["O", 0.7232, 0.3784, 0.2656], ["Ta", 0.3822, 0.8936, 0.2851], ["Ta", 0.2853, 0.1728, 0.5745], ["O", 0.21, 0.6957, 0.0876], ["Ta", 0.9917, 0.096, 0.434], ["O", 0.5353, 0.7017, 0.1164], ["Ta", 0.3171, 0.8554, 0.5737], ["O", 0.2933, 0.5256, 0.7789], ["O", 0.0304, 0.7857, 0.9333], ["O", 0.3993, 0.3427, 0.8978], ["Ti", 0.4434, 0.9381, 0.9735], ["O", 0.8835, 0.7445, 0.2741], ["O", 0.0155, 0.1097, 0.7645], ["O", 0.1369, 0.5478, 0.4112], ["O", 0.8117, 0.4495, 0.8351], ["O", 0.8227, 0.8884, 0.8357], ["O", 0.9982, 0.922, 0.1627], ["O", 0.2031, 0.7225, 0.535], ["O", 0.9241, 0.3911, 0.1162], ["O", 0.8376, 0.0047, 0.3267], ["Ta", 0.8397, 0.9117, 0.1959], ["O", 0.2512, 0.9602, 0.1782], ["O", 0.3737, 0.8025, 0.9468], ["Ta", 0.3073, 0.3593, 0.2674], ["O", 0.5286, 0.4773, 0.6986], ["O", 0.9039, 0.4853, 0.3687], ["O", 0.1254, 0.7572, 0.3134], ["O", 0.6696, 0.6015, 0.3265], ["O", 0.3674, 0.5482, 0.0172], ["O", 0.387, 0.7741, 0.4407], ["O", 0.1969, 0.2493, 0.6782]]}, "run_times": ["r²SCAN and HSE06 on the channel's crystal in our DFT code (8 atoms): 8 s on 16 vCPUs (Intel Xeon).", "melt, quench and vibrations of the glass with PET-MAD, 6 runs (97 atoms): 1,392 to 2,177 s each on 4 vCPUs (AMD EPYC).", "r²SCAN relaxation of the glass in our DFT code, 6 runs (97 atoms): 193 to 1,051 s each on 16 vCPUs (AMD EPYC, Intel Xeon).", "levels of the glass in our DFT code, once with HSE06 and twice with dielectric-dependent PBE0, 6 runs (97 atoms): 262 to 552 s each on 16 vCPUs (AMD EPYC, Intel Xeon).", "melt and quench of the insulator on the channel with PET-MAD, 10 runs (274 atoms): 732 to 4,322 s each on 16 vCPUs (AMD EPYC, Intel Xeon).", "r²SCAN relaxation of the stack in our DFT code, 10 runs (370 atoms): 212 to 464 s each on 16 vCPUs (AMD EPYC)."]}